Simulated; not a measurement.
{"formula": "Sr4OI6", "space_group": "P6_3mc", "property": "electronic permittivity and Born charges", "method": {"name": "HSE06 perturbation theory, with the ions held, on the structure from r²SCAN+rVV10", "program": "dft", "known_error": "In our tests of HSE06 on 19 crystals without moments, the electronic permittivity was typically 2% from the measured one, and at worst 35% too low."}, "notes": ["The indices and the reflectance, at normal incidence, hold well below the gap and above the vibrations, and the polarisability is by Clausius and Mossotti's relation. A single permittivity is a mean over directions, and the single index and the reflectance follow from the mean electronic permittivity. The principal indices are listed lowest first, and the birefringence is their spread.", "Tensors have x along a and y in the plane of a and b, and a Born tensor is that of the atom at its site's listed position, with a row for each direction of the field. An element's sites are numbered in the structure's order.", "The structure's stability wasn't tested in HSE06.", "The values leave out spin–orbit coupling.", "The remaining notes are on the crystal's structure and ground state.", "The gap of a halide in r²SCAN+rVV10 is typically 25 to 35% too narrow, by our tests.", "With spin–orbit coupling a gap in r²SCAN+rVV10 is usually too narrow, so it needn't be nearer the real one than the gap without."], "caution": "The crystal's structure or ground state is in some doubt; see the notes after the results.", "values": {"electronic_permittivity": 3.88, "refractive_index": 1.97, "principal_refractive_indices": [1.969, 1.97, 1.97], "birefringence": 0.001, "reflectance_below_the_gap": 0.107, "electronic_polarisability_Å3_per_formula_unit": 44.7, "electronic_permittivity_tensor": [[3.88, 0, 0], [0, 3.88, 0], [0, 0, 3.88]], "born_charges_e": [{"site": "Sr1", "mean": 2.64, "tensor": [[2.49, 0, 0], [0, 2.49, 0], [0, 0, 2.94]]}, {"site": "Sr2", "mean": 2.56, "tensor": [[2.52, 0.08, -0.08], [0.08, 2.62, 0.05], [-0.06, 0.03, 2.55]]}, {"site": "O", "mean": -2.67, "tensor": [[-2.68, 0, 0], [0, -2.68, 0], [0, 0, -2.66]]}, {"site": "I1", "mean": -1.26, "tensor": [[-1.18, -0.23, -0.14], [-0.23, -1.44, 0.08], [-0.12, 0.07, -1.17]]}, {"site": "I2", "mean": -1.29, "tensor": [[-1.27, 0.12, -0.07], [0.12, -1.13, 0.04], [-0.12, 0.07, -1.47]]}]}, "structure": {"cell": {"a": 10.465, "c": 8.068}, "sites": [["Sr", "2b", "1/3", "2/3", 0], ["Sr", "6c", 0.2061, 0.7939, 0.3881], ["O", "2b", "1/3", "2/3", 0.2952], ["I", "6c", 0.1342, 0.8658, 0.01], ["I", "6c", 0.4649, 0.5351, 0.6948]], "relaxed_in": "r²SCAN+rVV10", "starting_structure": "a measured one from the Crystallography Open Database"}, "ground_state": {"method": "r²SCAN+rVV10", "program": "dft", "energy_above_hull_meV_per_atom": 0, "magnetic_order": "none"}, "notes_on_the_results": {"notes": ["The remaining notes are on the crystal's structure and ground state.", "The ground state's band edges weren't searched for again with spin–orbit coupling, so its gap with that may be too wide."]}, "run_times": {"this_property": ["HSE06 single point (22 atoms, 2×2×2 k-mesh): 22 s on 16 vCPUs (AMD EPYC).", "HSE06 DFPT permittivity and Born charges with their ground state (22 atoms, 2×2×2 k-mesh, further k-points of its own for the field's response): 1.9 min on 32 vCPUs (AMD EPYC).", "Together these used 68 vCPU-minutes."]}}